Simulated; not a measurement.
{"formula": "Ba2Ir3PtSb4", "space_group": "P-4m2", "property": "plasma frequency and Fermi velocity", "method": {"name": "r²SCAN", "program": "The DFT code and BoltzTraP2 26.3.1", "known_error": "In our tests on 28 metals, its plasma frequencies missed the measured ones by 13% in the median and were mostly too high, most of all in the magnets Fe and FeSn, at 1.7 and 2.6 times the measured."}, "notes": ["BoltzTraP2 interpolated the bands from 594 irreducible k-points. The sums over the Fermi surface are at 300 K, without spin–orbit coupling. The plasma frequency is Drude's, unscreened. All electrons are taken to have one mean free path λ, which isn't calculated. Correlations that make electrons heavier are left out."], "values": {"plasma_frequency_eV": 3.86, "rms_fermi_velocity_1e5_m_per_s": 5.03, "resistivity_times_mean_free_path_1e-16_ohm_m2": 17.4, "lowest_plasma_frequency_eV": 2.3, "highest_plasma_frequency_eV": 4.44, "resistivity_times_mean_free_path_along_best_axis_1e-16_ohm_m2": 12.7, "resistivity_times_mean_free_path_along_worst_axis_1e-16_ohm_m2": 69.1}, "structure": {"cell": {"a": 4.746, "c": 10.415}, "sites": [["Ba", "2g", 0, 0.5, 0.2502], ["Ir", "1a", 0, 0, 0], ["Ir", "2g", 0, 0.5, 0.6168], ["Pt", "1b", 0.5, 0.5, 0], ["Sb", "1c", 0.5, 0.5, 0.5], ["Sb", "1d", 0, 0, 0.5], ["Sb", "2g", 0, 0.5, 0.8741]], "relaxed_in": "r²SCAN", "starting_structure": "a calculated one from the Alexandria database"}, "ground_state": {"method": "r²SCAN", "program": "dft", "energy_above_hull_meV_per_atom": 58, "magnetic_order": "none"}, "notes_on_the_results": {"notes": ["The plasma frequency is 4.44 eV in the ab plane and 2.30 along c, with a root mean square of 3.86. On their own k-mesh, these sums have 0.53 states per eV and atom at the Fermi level.", "The resistivity times λ is 12.7 × 10⁻¹⁶ Ω m² in the ab plane and 69.1 along c, with a harmonic mean of 17.4."]}, "run_times": {"this_property": ["r²SCAN single point with band energies (10 atoms, 196 k-points, bands at 40 k-points): 46 s on 4 vCPUs (Intel Xeon).", "r²SCAN single point with band energies, 6 runs (10 atoms, 196 k-points): from 13 s (bands at 105 k-points) to 62 s (bands at 320 k-points) on 16 vCPUs, summing to 4.5 min.", "BoltzTraP2, band interpolation and Boltzmann transport, 4 runs (10 atoms, 7 bands): from 4 s (40 irreducible k-points) to 7 s (594 irreducible k-points) on 4 vCPUs (Intel Xeon), summing to 21 s.", "Together these used 76 vCPU-minutes."]}}